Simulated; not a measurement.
{"formula": "Y2Cr3O12", "space_group": "P-1", "property": "orbital make-up of the electronic states", "method": {"name": "r²SCAN, with Löwdin's projections of the states", "program": "our DFT code", "known_error": "In our tests on 61 crystals, our DFT code and VASP agreed within 0.05 eV on a centre and 1 point on a share nine times in ten, but another choice of orbitals often changes a share by 10 to 60% of itself, and typically moves a centre by 0.1 eV, or by 0.3 for an early metal's d and 0.7 for a metal's p."}, "notes": ["Our DFT code projects the states on free atoms' orbitals, made orthogonal by Löwdin's method, and our own script averages over energy, so counts and shares are approximate.", "A shell's centre is the mean energy of the middle 80% of its filled states, over all its element's atoms, and its marks are the means around their 10% and 90% points. Its count includes its share of the bonds, so a formally empty shell has one too.", "What a shell has below the lowest energy that is counted, as in the 2s bands of N, O and F, is left out, so its count can be short.", "Energies are from the valence-band top, and states are counted down to −12 eV. A shell may have gaps between its marks, so its centre is a mean and needn't be a level. Weight in a distant band can pull a mark far out, and the centre too.", "The shares of the highest filled and the lowest empty state are means over any states that are degenerate with them. Those within 0.3 eV can differ, since a flatter band nearby can outweigh that state.", "The rest of the states lies in shells that aren't named, such as most elements' outer s, or in no orbital, as between the atoms. Most metals' empty p shells aren't projected on, so their neighbours' counts and shares take in part of that weight.", "The d shell of Y is wide enough to take in part of the neighbours' states, so its weight in the filled states can be too high.", "The remaining notes are on the crystal's structure and ground state.", "The gap in r²SCAN is typically 20 to 30% too narrow, by our tests."], "caution": "The crystal's structure or ground state is in some doubt; see the notes after the results.", "values": {"filled_shells": {"Y 4d": {"electrons_per_atom": 1.0, "centre_eV": -3.24, "lower_mark_eV": -4.7, "upper_mark_eV": -1.0}, "Cr 3d": {"electrons_per_atom": 3.9, "centre_eV": -3.96, "lower_mark_eV": -4.8, "upper_mark_eV": -2.6}, "O 2p": {"electrons_per_atom": 4.7, "centre_eV": -2.38, "lower_mark_eV": -4.4, "upper_mark_eV": -0.5}}, "shares_within_0.3_eV_of_the_valence_band_top_percent": {"O 2p": 97, "Cr 3d": 1, "Y 4d": 1, "the rest": 1}, "shares_within_0.3_eV_of_the_conduction_band_bottom_percent": {"Cr 3d": 56, "O 2p": 34, "Y 4d": 5, "the rest": 5}, "shares_of_the_highest_filled_state_percent": {"O 2p": 97, "Cr 3d": 1, "Y 4d": 1, "the rest": 1}, "shares_of_the_lowest_empty_state_percent": {"Cr 3d": 58, "O 2p": 28, "Y 4d": 7, "the rest": 7}}, "structure": {"cell": {"a": 5.032, "b": 6.747, "c": 14.05, "alpha": 84.35, "beta": 80.03, "gamma": 68.64}, "sites": [["Y", "2i", 0.1208, 0.2053, 0.0471], ["Y", "2i", 0.1371, 0.8696, 0.374], ["Cr", "2i", 0.3483, 0.9823, 0.7977], ["Cr", "2i", 0.3714, 0.6201, 0.1211], ["Cr", "2i", 0.4071, 0.2751, 0.4523], ["O", "2i", 0.1382, 0.0248, 0.9083], ["O", "2i", 0.1694, 0.5426, 0.0592], ["O", "2i", 0.2096, 0.2819, 0.5577], ["O", "2i", 0.1963, 0.6888, 0.2267], ["O", "2i", 0.1746, 0.9003, 0.7317], ["O", "2i", 0.3052, 0.1474, 0.3822], ["O", "2i", 0.2461, 0.86, 0.5315], ["O", "2i", 0.3256, 0.5694, 0.8695], ["O", "2i", 0.3362, 0.1862, 0.1803], ["O", "2i", 0.3728, 0.5131, 0.4072], ["O", "2i", 0.4033, 0.1876, 0.7427], ["O", "2i", 0.4477, 0.8235, 0.0574]], "relaxed_in": "r²SCAN", "starting_structure": "a calculated one from the Materials Project"}, "ground_state": {"method": "r²SCAN", "program": "our DFT code", "energy_above_hull_meV_per_atom": 31, "magnetic_order": "none"}, "notes_on_the_results": {"notes": ["The remaining notes are on the crystal's structure and ground state.", "The crystal lies 31 meV per atom above another structure of this formula, one built by analogy with a form of Y₂Mo₃O₁₂, in space group Pba2."]}, "run_times": {"this_property": ["Our DFT code, r²SCAN single point with density of states (34 atoms, 72 k-points, 432-point k-mesh for the density of states): 3.6 min on 16 vCPUs (Intel Xeon)."]}}